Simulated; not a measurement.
{"formula": "LiMnH4P4O14", "space_group": "P-1", "property": "a calculation that gave no result", "of": {"calculation": "the peeling of one layer"}, "method": {"name": "the peeling of one layer, for the crystal as relaxed in r²SCAN+U+rVV10 (U = 1.7 eV on Mn)", "program": "The DFT code for the ground state"}, "notes": ["The remaining notes are on the crystal's structure and ground state.", "In our tests on oxides, the gap in r²SCAN with a U missed measured ones by 0.5 eV on average, and was about as often too wide as too narrow.", "r²SCAN+U+rVV10 can choose the wrong magnetic order, or give one to a crystal that really has none."], "caution": "Some of these results are doubtful; see the notes after them.", "structure": {"cell": {"a": 5.317, "b": 6.747, "c": 7.509, "alpha": 85.64, "beta": 100.93, "gamma": 109.61}, "sites": [["Li", "1a", 0, 0, 0], ["Mn", "1e", 0.5, 0.5, 0], ["H", "2i", 0.1361, 0.1846, 0.4482], ["H", "2i", 0.3844, 0.0594, 0.3296], ["P", "2i", 0.0344, 0.6572, 0.7743], ["P", "2i", 0.4126, 0.7522, 0.3134], ["O", "2i", 0.0521, 0.819, 0.6152], ["O", "2i", 0.1056, 0.2993, 0.0833], ["O", "2i", 0.1351, 0.5654, 0.3137], ["O", "2i", 0.3203, 0.6573, 0.8381], ["O", "2i", 0.3135, 0.9422, 0.2398], ["O", "2i", 0.4367, 0.2157, 0.4963], ["O", "2i", 0.4315, 0.295, 0.8179]], "relaxed_in": "r²SCAN+U+rVV10 (U = 1.7 eV on Mn)", "starting_structure": "a calculated one from the Materials Project"}, "ground_state": {"method": "r²SCAN+U+rVV10", "program": "dft", "energy_above_hull_meV_per_atom": 13, "magnetic_order": "antiferromagnetic"}, "notes_on_the_results": {"notes": ["Those differ slightly, which adds to the error of any difference between the runs, and can by itself fail a check.", "One of the crystal's layers was to be taken out into vacuum, but its electrons with a U went into other orbitals than they fill in the crystal.", "The remaining notes are on the crystal's structure and ground state.", "The crystal's relaxation moved far from the starting structure."]}, "run_times": {"this_calculation": ["r²SCAN+U+rVV10 single point, 2 runs (48 atoms, spin-polarised): 40 s (48 k-points) and 56 s (12 k-points, cell with vacuum) on 16 vCPUs (Intel Xeon).", "r²SCAN+U+rVV10 relaxation in a fixed cell (48 atoms, 12 k-points, spin-polarised, cell with vacuum, 24 steps): 5.0 min on 16 vCPUs (Intel Xeon).", "r²SCAN+U+rVV10 relaxation in a fixed cell (48 atoms, 12 k-points, spin-polarised, cell with vacuum, 23 steps): 76 min on 32 vCPUs (Intel Xeon).", "Together these used 42 vCPU-hours."]}}